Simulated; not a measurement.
{"formula": "Zr2IrPd", "space_group": "P2_1/m", "property": "electric field gradients and quadrupole couplings", "method": {"name": "r²SCAN", "program": "our DFT code", "known_error": "These runs use's own PAW data, which differ from the ground state's."}, "notes": ["The gradients are for atoms at rest. Vzz is the tensor's principal value of largest size. A coupling is the size of eQVzz/h, for the isotope's tabulated quadrupole moment Q (Stone, IAEA, INDC(NDS)-0833, 2021). A site's number counts its element's sites in the structure's order.", "Spin–orbit coupling is left out, which can move the gradients at and beside Ir. In our tests it moved some heavy elements' by next to nothing, and Bi's in Bi₂Se₃ by over half."], "caution": "Some of these results are doubtful; see the notes after them.", "structure": {"cell": {"a": 5.459, "b": 4.34, "c": 6.687, "beta": 109.41}, "sites": [["Zr", "2e", 0.2096, 0.25, 0.4304], ["Zr", "2e", 0.229, 0.25, 0.9225], ["Ir", "2e", 0.678, 0.25, 0.2958], ["Pd", "2e", 0.6898, 0.25, 0.7962]], "relaxed_in": "r²SCAN", "starting_structure": "a guess, made by putting other elements into another crystal's structure, and relaxing or resizing it with learned potentials"}, "values": {"sites": {"Zr1": {"Vzz_1e21_V_per_m2": 3.27, "asymmetry": 0.71, "isotope": "91Zr", "quadrupole_coupling_size_MHz": 13.9, "highest_NQR_line_MHz": 3.87}, "Zr2": {"Vzz_1e21_V_per_m2": 1.83, "asymmetry": 0.41, "isotope": "91Zr", "quadrupole_coupling_size_MHz": 7.77, "highest_NQR_line_MHz": 2.26}, "Ir": {"Vzz_1e21_V_per_m2": 23.7, "asymmetry": 0.28, "Vzz_axis": "along c", "isotope": "191Ir", "quadrupole_coupling_size_MHz": 467, "highest_NQR_line_MHz": 236}, "Pd": {"Vzz_1e21_V_per_m2": 6.11, "asymmetry": 0.25, "isotope": "105Pd", "quadrupole_coupling_size_MHz": 97.5, "highest_NQR_line_MHz": 28.9}}}, "ground_state": {"method": "r²SCAN", "program": "our DFT code", "energy_above_hull_meV_per_atom": 0, "magnetic_order": "none"}, "notes_on_the_results": {"notes": ["By Löwdin's projections in our DFT code, Ir's d orbitals hold 8.04 electrons, and dxy + dx²−y² − (dxz + dyz)/2 − dz² is −0.04, with z along the axis of Vzz. These counts move charge from anions to cations, so they compare only between sites with like neighbours, and to about 0.03 electron. A positive imbalance makes Vzz more positive, but uneven p orbitals, which aren't counted, often outweigh it.", "The gradient at Pd is what is left of large parts that cancel. In our repeats of gradients over 0.3 × 10²¹ V/m² that passed our other checks, our DFT code's and VASP's sizes differed by over a quarter at 3 of 36 sites of Pd.", "The gradient at Ir is less sure than the known error says.", "At Zr1, Zr2 and Pd, a coarser mesh of k-points may change the gradient by up to a quarter, or by 0.04 × 10²¹ V/m² where it is small."]}, "run_times": {"this_property": ["Our DFT code, r²SCAN single point with electric field gradients (8 atoms, 2,496 k-points): 57 s on 16 vCPUs (Intel Xeon).", "Our DFT code, r²SCAN single point with electric field gradients on a coarser k-mesh as a check (8 atoms, 1,260 k-points): 79 s on 4 vCPUs (Intel Xeon).", "Our DFT code, r²SCAN single point (8 atoms, 560 k-points): 15 s on 16 vCPUs (AMD EPYC).", "Together these used 24 vCPU-minutes."]}}